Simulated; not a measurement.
{"formula": "WPt4Cu", "space_group": "C2/m", "property": "relaxed structure and formation energy", "method": {"name": "r²SCAN", "program": "our DFT code", "known_error": "On alloys and other crystals with few anions or none in our tests, it missed measured formation enthalpies by 0.05 eV per atom and volumes by 1.5% on average. Its competing phases and elements may have used any of our builds. Put on one zero, their energies agreed within 0.13 meV per atom in nine of ten, but about one magnetic run in fifty ended in another state."}, "notes": ["A learned potential took the relaxation's first steps, and DFT finished it. No distortion of lower symmetry was looked for, except any that an order of spins or orbitals brings, so the crystal may be unstable against one.", "The values with spin–orbit coupling rest on a further run, with no atom moved. All the others leave it out. In our tests on six compounds, our DFT code and VASP differed by 0.01 eV per atom on average in the coupling's effect on the formation energy.", "The hull is built from a list of measured and predicted phases of these elements, in the same method. Most of those were relaxed by a learned potential and then loosely by DFT, which in a few left the potential's cell as it was.", "In our tests the cohesive energies of 22 transition metals missed by 0.4 eV per atom on average, and a compound carries its elements' errors in proportion.", "The states at the Fermi level are averaged over about 0.1 eV.", "A label such as Pt1 counts that element's sites, in the structure's order.", "The formation energy is relative to bcc W, fcc Pt and fcc Cu.", "Our list of phases has no other structure of this formula, so none was compared."], "structure": {"cell": {"a": 11.967, "b": 2.754, "c": 5.518, "beta": 103.06}, "sites": [["W", "2a", 0, 0, 0], ["Pt", "4i", 0.342, 0, 0.1728], ["Pt", "4i", 0.3422, 0, 0.6675], ["Cu", "2c", 0, 0, 0.5]], "relaxed_in": "r²SCAN", "before_relaxation": {"source": "a calculated one from the Alexandria database", "space_group": "C2/m", "cell": {"a": 12.115, "b": 2.77, "c": 5.57, "beta": 103.06}, "sites": [["W", "2a", 0, 0, 0], ["Pt", "4i", 0.3416, 0, 0.1725], ["Pt", "4i", 0.3416, 0, 0.668], ["Cu", "2c", 0, 0, 0.5]]}}, "values": {"formation_energy_eV_per_atom": -0.221, "energy_above_hull_meV_per_atom": 58, "cohesive_energy_eV_per_atom": 5.98, "band_gap_eV": 0.0, "states_at_fermi_level_per_eV_per_atom": 0.53, "unenhanced_sommerfeld_coefficient_mJ_per_K2_per_mol_of_atoms": 1.25, "density_g_per_cm3": 19.26, "volume_Å3_per_atom": 14.77, "magnetic_order": "none", "formation_energy_with_spin_orbit_eV_per_atom": -0.2, "band_gap_with_spin_orbit_eV": 0.0, "states_at_fermi_level_with_spin_orbit_per_eV_per_atom": 0.54, "dimensions_of_bonding": 3, "is_polar": false, "nearest_neighbours_Å": {"Pt–Cu": 2.67, "W–Pt": 2.68}, "neighbours": {"W": "8 Pt (4 at 2.68 and 4 at 2.69 Å), 2 W at 2.75 Å and 2 Cu at 2.76 Å [cuboctahedron]", "Pt1": "2 Cu at 2.68 Å, 2 W at 2.68 Å and 8 Pt at 2.73 to 2.91 Å [cuboctahedron]", "Pt2": "2 Cu at 2.67 Å, 2 W at 2.69 Å and 8 Pt at 2.73 to 2.90 Å [cuboctahedron]", "Cu": "8 Pt (4 at 2.67 and 4 at 2.68 Å), 2 Cu at 2.75 Å and 2 W at 2.76 Å [cuboctahedron]"}, "lowest_mixture_of_other_formulas": [{"formula": "WPt6Cu", "space_group": "P4/mmm", "share_of_atoms": 0.606, "formation_energy_eV_per_atom": -0.273, "structure_is_by_analogy": true}, {"formula": "WPt2", "space_group": "Immm", "share_of_atoms": 0.273, "formation_energy_eV_per_atom": -0.348, "structure_is_from": "the Materials Project"}, {"formula": "PtCu3", "space_group": "Pm-3m", "share_of_atoms": 0.121, "formation_energy_eV_per_atom": -0.158, "structure_is_from": "the Materials Project"}], "energy_above_that_mixture_meV_per_atom": 58}, "notes_on_the_results": {"notes": ["No lower state came from starting with parallel or opposed spins."]}, "run_times": {"relaxation_and_ground_state": ["The learned potential PET-MAD, first guess at the structure, which DFT may not use (6 atoms): 13 s on 4 vCPUs (AMD EPYC).", "Our DFT code, r²SCAN single point, 9 runs (6 atoms): from 6 s (405 k-points, light settings) to 22 s (972 k-points) on 4 vCPUs (AMD EPYC), summing to 2.0 min.", "Our DFT code, r²SCAN single point, 4 runs (12 atoms, spin-polarised, light settings): from 10 s (196 k-points) to 22 s (240 k-points) on 16 vCPUs (AMD EPYC), summing to 62 s.", "Our DFT code, r²SCAN relaxation, 2 runs (6 atoms): 6 s (450 k-points, 6 steps) and 20 s (972 k-points, 4 steps) on 16 vCPUs (AMD EPYC).", "Our DFT code, r²SCAN single point with band energies (6 atoms, 600 k-points, bands at 614 k-points): 14 s on 16 vCPUs (AMD EPYC).", "Our DFT code, r²SCAN single point with density of states (6 atoms, 270 k-points, 2,160-point k-mesh for the density of states): 9 s on 16 vCPUs (AMD EPYC).", "Our DFT code, r²SCAN+SOC single point with density of states (6 atoms, 270 k-points, 2,160-point k-mesh for the density of states): 33 s on 16 vCPUs (AMD EPYC).", "Together these used 47 vCPU-minutes."]}}